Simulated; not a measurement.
{"formula": "Gd2Zr2O7", "space_group": "Fd-3m", "property": "lattice thermal conductivity", "of": {"temperature_K": 300}, "method": {"name": "the phonons' Boltzmann equation with three-phonon, four-phonon and isotope scattering but none by spins, and wave-like tunnelling between branches, on forces from r²SCAN", "program": "The DFT code, phono3py 4.13 and FourPhonon 1.3, with our own scripts for the force constants", "known_error": "In our tests near 300 K, some in PBEsol, crystals that were too anharmonic for this method or had imaginary modes came out at 0.3 to 4 times the measured value."}, "notes": ["The crystal is taken as perfectly ordered, and any mixing of its elements on one kind of site, as in a solid solution, would usually lower the conductivity, and greatly if their masses differ widely.", "Wavevectors q are in the reciprocal axes of the conventional cell.", "The remaining notes are on the crystal's structure and ground state.", "The gap in r²SCAN is typically 20 to 30% too narrow, by our tests.", "r²SCAN can choose the wrong magnetic order, or give one to a crystal that really has none."], "caution": "Some of these results are doubtful; see the notes after them.", "values": {"conductivity_W_per_m_K": null}, "structure": {"origin_choice": 2, "cell": {"a": 10.572}, "sites": [["Gd", "16c", 0, 0, 0], ["Zr", "16d", 0.5, 0.5, 0.5], ["O", "8a", 0.125, 0.125, 0.125], ["O", "48f", 0.4122, 0.125, 0.125]], "relaxed_in": "r²SCAN", "starting_structure": "a calculated one from the Materials Project"}, "ground_state": {"method": "r²SCAN", "program": "dft", "energy_above_hull_meV_per_atom": 19, "magnetic_order": "antiferromagnetic"}, "notes_on_the_results": {"notes": ["The conductivity isn't settled, since at 300 K the calculated widths of its phonons are on average 11.6% of their frequencies, and we trust this perturbation theory only up to 8%. The fitted force constants give no imaginary phonon.", "The solution itself came to 1.29 W/(m K), as a mean over directions. That and the figures below may be far off, and count as no values. In our tests, crystals that were too anharmonic mostly came out at 0.4 to 0.9 times their measured conductivities, but CuI at 4 times. The force constants were fitted to the forces in 32 randomly displaced supercells, with Born charges found by perturbation theory with PBEsol, on the crystal as relaxed in that.", "The forces are those of the antiferromagnetic state that was calculated, at 0 K. Its spins then have less symmetry than the crystal, so the fit averages the force constants over their domains, and misses the harmonic forces by 1.3%. Heat that the spins carry is left out, and so is their scattering of phonons. That scattering would lower the lattice's part, above all where the spins are disordered. In our test at 300 K, MnF₂, MnO and MnTe, and NiO and Fe₂O₃ with a U, came out at 0.7 to 1.4 times their measured conductivities, but Cr₂O₃ at 3.4 times.", "The heat capacity is 2.47 MJ/(m³ K). In displacements as large as classical thermal motion's, the cubic forces are 14% of the harmonic ones. The strongest bonds set that figure, which says little of a loosely held atom. Over all the modes, most of which carry little heat, the phonons' widths are on average 11.6% of their frequencies. Four-phonon collisions make 21% of the scattering of those that carry the heat.", "Half of the heat is carried by phonons below 57 cm⁻¹, and nine tenths below 337, in a spectrum that reaches 778. Half is carried by free paths of over 2.5 nm, in modes that hold 0.46% of the heat capacity. Half is carried by phonons that are faster than 3.0 km/s, and half by those that live longer than 0.91 ps. These medians follow whichever modes still carry the heat, so more scattering can raise them.", "By frequency, in steps of 50 cm⁻¹ from zero, the shares of the heat are 40, 19, 9, 7, 5, 8, 3, 3 and 1%, with 4% above 450. By branch, counted from the lowest at each wavevector, the first 6 carry 13, 13, 3, 2, 1 and 25%, and the other 60 together 45%.", "These are the 8 modes with the largest shares of the heat on this mesh of 343 wavevectors, each with its number of equivalent wavevectors, its frequency, speed and lifetime, and their joint share: branch 6 at q = (1/7, 1/7, 1/7), ×8, 50 cm⁻¹, 6.0 km/s, 3.9 ps, 13.0%; branch 6 at q = (2/7, 0, 0), ×6, 57 cm⁻¹, 5.4 km/s, 4.7 ps, 9.4%; branch 2 at q = (1/7, 1/7, 1/7), ×8, 28 cm⁻¹, 3.2 km/s, 8.9 ps, 8.7%; branch 1 at q = (1/7, 1/7, 1/7), ×8, 28 cm⁻¹, 3.2 km/s, 8.9 ps, 8.7%; branch 2 at q = (2/7, 0, 0), ×6, 32 cm⁻¹, 3.1 km/s, 4.6 ps, 2.9%; branch 1 at q = (2/7, 0, 0), ×6, 32 cm⁻¹, 3.1 km/s, 4.6 ps, 2.9%; branch 6 at q = (2/7, 2/7, 0), ×12, 76 cm⁻¹, 4.5 km/s, 0.91 ps, 2.1%; branch 3 at q = (2/7, 2/7, 0), ×12, 43 cm⁻¹, 2.8 km/s, 1.9 ps, 1.6%. The modes nearest Γ also stand for the longer waves that the mesh misses, so their shares, and those of the lowest frequencies, depend on the mesh. The four-phonon rates are sampled at random, so the lifetime and share of a mode that is scattered mostly that way can be far off.", "It would be 18% higher without four-phonon scattering, the same with one isotope of each element, and 1% higher by relaxation times. Tunnelling between modes gives 52% of it, or 0.67 W/(m K), which is left out of the shares of the heat above. Our own correction for the longest sound waves, which phono3py's mesh samples poorly, gives 9% of the conductivity. In grains of 100 nm, whose walls scatter every phonon, it is 1.22 W/(m K), or 95% as much. Of the heat in those grains, tunnelling aside, half is carried below 84 cm⁻¹ and nine tenths below 351, and the lowest three branches carry 25%. Tunnelling isn't calculated again for the mean values without four-phonon scattering, with one isotope of each element and in grains, but is held at 0.67 W/(m K).", "By the fitted force constants, the lowest optical mode at Γ is 40 cm⁻¹, with 99% of its kinetic energy on Gd; and the lowest mode of the waves that double the cell, at L, is 41 cm⁻¹, moving the atoms mostly across the wavevector, with 100% of its kinetic energy on Gd.", "At 300 K its phonons are strongly damped. Heat then also shifts their frequencies, which is left out, and can change the value by a third or more.", "A separate calculation of its harmonic spectrum, by frozen waves, found no imaginary mode at its own wavevectors.", "The remaining notes are on the crystal's structure and ground state.", "Learned potentials relaxed some other structures of this formula and put them higher, and DFT didn't calculate them, so one may still be lower."]}, "run_times": {"this_property": ["Drawing of randomly displaced supercells: 2 s on 4 vCPUs (AMD EPYC).", "r²SCAN single point, 14 runs (spin-polarised): from 43 s to 3.3 min (both of those: 88 atoms, 2 k-points) on 4 vCPUs, summing to 20 min.", "r²SCAN single point, 22 runs (spin-polarised): from 12 s (66 atoms, 4 k-points) to 1.7 min (88 atoms, 4 k-points) on 16 vCPUs, summing to 12 min.", "PBEsol single point, 2 runs (22 atoms, spin-polarised): 12 s (3×3×3 k-mesh) and 35 s (5×5×5 k-mesh) on 4 vCPUs (Intel Xeon 6975P-C).", "PBEsol relaxation (22 atoms, 3×3×3 k-mesh, spin-polarised, 6 steps): 39 s on 4 vCPUs (Intel Xeon Platinum 8259CL).", "PBEsol single point with band energies, 2 runs (22 atoms, 5×5×5 k-mesh, spin-polarised): 49 s (bands at 52 k-points) and 68 s (bands at 8 k-points) on 4 vCPUs.", "PBEsol DFPT permittivity and Born charges with their ground state (22 atoms, 4×4×4 k-mesh, 4×4×4 k-mesh for the field's response in a reduced basis, spin-polarised): 73 s on one H100 GPU.", "phono3py and FourPhonon, phonon Boltzmann transport with three-phonon scattering and randomly sampled four-phonon processes, after a fit of force constants to given forces (22 atoms, 343 three-phonon q-points): 82 s on 16 vCPUs (AMD EPYC).", "Together these used 5.1 vCPU-hours and 73 s of an H100."]}}